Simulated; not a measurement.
{"formula": "LaIn2AlS6", "space_group": "C2/c", "property": "band gap", "method": {"name": "HSE06, without phonons or spin–orbit coupling, but for the values that name the coupling", "program": "dft", "known_error": "In our tests on 150 semiconductors to which it gave 1 to 4 eV, HSE06 missed the measured gap by 0.3 eV on average, and was up to about 1 eV too narrow in ionic ones."}, "structure": {"cell": {"a": 13.05, "b": 11.237, "c": 7.409, "beta": 113.32}, "sites": [["La", "4e", 0, 0.1618, 0.25], ["In", "8f", 0.1805, 0.4411, 0.1888], ["Al", "4e", 0, 0.8214, 0.25], ["S", "8f", 0.1098, 0.0578, 0.6541], ["S", "8f", 0.1264, 0.2459, 0.0313], ["S", "8f", 0.1363, 0.3867, 0.4726]], "relaxed_in": "r²SCAN+rVV10", "starting_structure": "a calculated one from the Alexandria database"}, "values": {"band_gap_eV": 3.01, "gap_type": "direct", "valence_top_at": "Γ", "conduction_bottom_at": "Γ", "least_direct_gap_eV": 3.01, "band_gap_with_spin_orbit_eV": 3.01}, "ground_state": {"method": "r²SCAN+rVV10", "program": "dft", "energy_above_hull_meV_per_atom": 106, "band_gap_eV": 2.39, "magnetic_order": "none"}, "notes_on_the_results": {"notes": ["Spin–orbit coupling doesn't change the gap in r²SCAN on this structure, and so is taken not to change HSE06's."]}, "run_times": {"this_property": ["HSE06 single point with band energies (20 atoms, 3×3×3 k-mesh, bands at 5 k-points): 36 s on 16 vCPUs (AMD EPYC).", "r²SCAN single point (20 atoms, 24 k-points): 11 s on 4 vCPUs (AMD EPYC).", "r²SCAN single point (20 atoms, 75 k-points): 7 s on 16 vCPUs (AMD EPYC).", "r²SCAN single point with band energies (20 atoms, 24 k-points, bands at 67 k-points): 15 s on 16 vCPUs (AMD EPYC).", "r²SCAN single point with band energies (20 atoms, 24 k-points, bands at 10 k-points): 14 s on 4 vCPUs (AMD EPYC).", "r²SCAN+SOC single point with band energies (20 atoms, 24 k-points, with a search for the band edges over many further k-points): 33 s on 16 vCPUs (AMD EPYC).", "Together these used 26 vCPU-minutes.", "Of these, the runs added for a study of the band edges with spin–orbit coupling (methods run: r²SCAN, r²SCAN+SOC) used 16 vCPU-minutes.", "A calculation may also rest on runs that weren't added for it."]}}